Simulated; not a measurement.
{"formula": "NaAcCoO4", "space_group": "P2_1/m", "property": "altermagnetism and spin splitting", "method": {"name": "r²SCAN+U (U = 2.3 eV on Co)", "program": "dft", "known_error": "Its classing of a given order agreed with a second analysis for all 137 antiferromagnets in our tests, so it is as sure as the calculated order and structure."}, "notes": ["These values belong to the calculated collinear order, which may well not be the real one, and another order would have others.", "In the calculated order, spins are opposed in half of the Co–Co pairs at 4.45 Å and in half at 5.31 Å. The real crystal's pattern can be another.", "The values leave out spin–orbit coupling.", "The remaining notes are on the crystal's structure and ground state.", "In our tests on oxides, the gap in r²SCAN with a U missed measured ones by 0.5 eV on average, and was about as often too wide as too narrow.", "r²SCAN+U can choose the wrong magnetic order, or give one to a crystal that really has none."], "structure": {"cell": {"a": 6.407, "b": 5.643, "c": 7.123, "beta": 96.49}, "sites": [["Na", "2e", 0.087, 0.25, 0.1505], ["Co", "2e", 0.8216, 0.25, 0.6639], ["Ac", "2e", 0.3106, 0.25, 0.6044], ["O", "2e", 0.0473, 0.25, 0.8338], ["O", "2e", 0.9124, 0.25, 0.4356], ["O", "4f", 0.3524, 0.5031, 0.3224]], "relaxed_in": "r²SCAN+U (U = 2.3 eV on Co)", "starting_structure": "a calculated one from the Alexandria database"}, "values": {"is_altermagnet": false, "largest_spin_moment_within_a_sphere_μB": 2.95}, "ground_state": {"method": "r²SCAN+U", "program": "dft", "energy_above_hull_meV_per_atom": 172, "magnetic_order": "antiferromagnetic"}, "notes_on_the_results": {"notes": ["It isn't an altermagnet, since a translation takes one spin's atoms to the other's, which makes the two spins' bands the same at every k-point. None of the orders that were searched is one."]}}